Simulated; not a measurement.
{"formula": "BeTe", "space_group": "F-43m", "property": "the elastic constants, and the bulk, shear and Young's moduli, in a hybrid", "method": {"name": "small strains in a hybrid, starting from the crystal as relaxed in r²SCAN0", "program": "dft", "run_in": "r²SCAN0", "as_run": ["The DFT code strained the relaxed crystal in r²SCAN0. Its stresses are corrected for a coarse k-mesh by runs of r²SCAN."], "in_general": "The crystal is strained slightly along each independent direction, in the hybrid that relaxed it and its own magnetic order. Each cell's atoms are relaxed on a coarse k-mesh, and r²SCAN's change of stress on a fine one corrects for that, except in a magnetic or correlated insulator, or where a strain nearly closes r²SCAN's gap. The moduli are Hill's means at 0 K. The DFT code relaxes the crystal and each strained cell's atoms, and gives the stresses. Our own scripts combine them and fit the constants."}, "notes": ["The DFT code strained the relaxed crystal in r²SCAN0. Its stresses are corrected for a coarse k-mesh by runs of r²SCAN."], "structure": {"cell": {"a": 5.637}, "sites": [["Be", "4a", 0, 0, 0], ["Te", "4c", 0.25, 0.25, 0.25]], "relaxed_in": "r²SCAN0", "starting_structure": "a calculated one from the Materials Project"}, "values": {"bulk_modulus_in_GPa": 62, "shear_modulus_in_GPa": 45, "Young's_modulus_in_GPa": 108}, "notes_on_the_results": {"notes": ["Elastic constants in GPa (atoms relaxed under strains of about 1%): C₁₁ = 106, C₁₂ = 39.5, C₄₄ = 55.1.", "A polycrystal, by Hill's mean: bulk modulus 61.6 GPa, shear modulus 44.9 GPa, Young's modulus 108 GPa, Poisson's ratio 0.21.", "Held at the hybrid's lattice and not its own, and with its atoms relaxed, r²SCAN gives a bulk modulus of 61.8 GPa and a shear modulus of 43.4 GPa."]}, "run_times": {"this_calculation": ["r²SCAN relaxation in a fixed cell for the elastic constants, 3 runs (2 atoms, 432 k-points): from 1 s (1 step) to 5 s (3 steps) on 4 vCPUs (AMD EPYC), summing to 11 s.", "r²SCAN0 relaxation in a fixed cell for the elastic constants, 2 runs (2 atoms, 5×5×5 k-mesh, 2 steps): 15 s each on 16 vCPUs.", "r²SCAN single point for the elastic constants, 4 runs (2 atoms): from 1 s (5×5×5 k-mesh) to 2 s (432 k-points) on 4 vCPUs (AMD EPYC), summing to 6 s.", "Together these used 9.1 vCPU-minutes."]}}